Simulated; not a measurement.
{"formula": "AgZn", "space_group": "Cmcm", "property": "plasma frequency and Fermi velocity", "method": {"name": "r²SCAN", "program": "The DFT code and BoltzTraP2 26.3.1", "known_error": "In our tests on 28 metals, its plasma frequencies missed the measured ones by 13% in the median and were mostly too high, most of all in the magnets Fe and FeSn, at 1.7 and 2.6 times the measured."}, "notes": ["BoltzTraP2 interpolated the bands from 889 irreducible k-points. The sums over the Fermi surface are at 300 K, without spin–orbit coupling. The plasma frequency is Drude's, unscreened. All electrons are taken to have one mean free path λ, which isn't calculated. Correlations that make electrons heavier are left out."], "structure": {"cell": {"a": 2.836, "b": 10.332, "c": 4.264}, "sites": [["Ag", "4c", 0, 0.1703, 0.25], ["Zn", "4c", 0, 0.4306, 0.25]], "relaxed_in": "r²SCAN", "starting_structure": "a calculated one from the Alexandria database"}, "values": {"plasma_frequency_eV": 8.55, "rms_fermi_velocity_1e5_m_per_s": 13.4, "resistivity_times_mean_free_path_1e-16_ohm_m2": 9.33, "lowest_plasma_frequency_eV": 7.79, "highest_plasma_frequency_eV": 9.12, "resistivity_times_mean_free_path_along_best_axis_1e-16_ohm_m2": 8.52, "resistivity_times_mean_free_path_along_worst_axis_1e-16_ohm_m2": 10.4}, "ground_state": {"method": "r²SCAN", "program": "dft", "energy_above_hull_meV_per_atom": 13, "magnetic_order": "none"}, "notes_on_the_results": {"notes": ["The plasma frequency is 9.12 eV along c, 8.69 along b and 7.79 along a, with a root mean square of 8.55. On their own k-mesh, these sums have 0.24 states per eV and atom at the Fermi level.", "The resistivity times λ is 8.52 × 10⁻¹⁶ Ω m² along c, 9.22 along b and 10.4 along a, with a harmonic mean of 9.33.", "The remaining notes are on the crystal's structure and ground state.", "The crystal's relaxation began in space group P2_1/m with 4 atoms in the primitive cell, and ended within 0.03 Å of the higher symmetry of space group Cmcm."]}, "run_times": {"this_property": ["r²SCAN single point with band energies, 2 runs (4 atoms, 700 k-points): 15 s (bands at 340 k-points) and 15 s (bands at 320 k-points) on 4 vCPUs (AMD EPYC).", "r²SCAN single point with band energies (4 atoms, 700 k-points, bands at 889 k-points): 8 s on 16 vCPUs (AMD EPYC).", "BoltzTraP2, band interpolation and Boltzmann transport, 2 runs (4 atoms, 3 bands): 8 s (340 irreducible k-points) and 12 s (889 irreducible k-points) on 4 vCPUs (AMD EPYC).", "Together these used 5.5 vCPU-minutes."]}}